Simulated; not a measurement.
{"formula": "LaSiBO5", "space_group": "P3_1", "property": "electric field gradients and quadrupole couplings", "method": {"name": "r²SCAN", "program": "dft", "known_error": "In our tests on 74 crystals, 83 quadrupole couplings of various elements lay typically 10% from the measured ones, and within 25% four times in five, though small ones can be far off."}, "notes": ["The gradients are for atoms at rest. Vzz is the tensor's principal value of largest size. A coupling is the size of eQVzz/h, for the isotope's tabulated quadrupole moment Q (Stone, IAEA, INDC(NDS)-0833, 2021). A site's number counts its element's sites in the structure's order.", "The remaining notes are on the crystal's structure and ground state.", "The gap in r²SCAN is typically 20 to 30% too narrow, by our tests."], "caution": "Some of these results are doubtful; see the notes after them.", "values": {"sites": {"La": {"Vzz_1e21_V_per_m2": -17.8, "asymmetry": 0.4, "isotope": "139La", "quadrupole_coupling_size_MHz": 88.7, "highest_NQR_line_MHz": 18.7}, "Si": {"Vzz_1e21_V_per_m2": 4.01, "asymmetry": 0.95}, "B": {"Vzz_1e21_V_per_m2": 0.57, "asymmetry": 0.86, "Vzz_axis": "at right angles to c", "isotope": "11B", "quadrupole_coupling_size_MHz": 0.555, "highest_NQR_line_MHz": 0.309}, "O1": {"Vzz_1e21_V_per_m2": 9.31, "asymmetry": 0.79, "isotope": "17O", "quadrupole_coupling_size_MHz": 5.77, "highest_NQR_line_MHz": 1.58}, "O2": {"Vzz_1e21_V_per_m2": 4.06, "asymmetry": 0.28, "isotope": "17O", "quadrupole_coupling_size_MHz": 2.51, "highest_NQR_line_MHz": 0.742}, "O3": {"Vzz_1e21_V_per_m2": 7.55, "asymmetry": 0.51, "isotope": "17O", "quadrupole_coupling_size_MHz": 4.67, "highest_NQR_line_MHz": 1.34}, "O4": {"Vzz_1e21_V_per_m2": 7.47, "asymmetry": 0.48, "isotope": "17O", "quadrupole_coupling_size_MHz": 4.62, "highest_NQR_line_MHz": 1.33}, "O5": {"Vzz_1e21_V_per_m2": 4.16, "asymmetry": 0.25, "isotope": "17O", "quadrupole_coupling_size_MHz": 2.57, "highest_NQR_line_MHz": 0.763}}}, "structure": {"cell": {"a": 6.89, "c": 6.738}, "sites": [["La", "3a", -0.0008, 0.4094, 0], ["Si", "3a", 0.4155, 0.002, 0.1683], ["B", "3a", 0.0122, 0.8989, 0.979], ["O", "3a", 0.0524, 0.0011, 0.7851], ["O", "3a", 0.1348, 0.6068, 0.6611], ["O", "3a", 0.1532, 0.3465, 0.361], ["O", "3a", 0.3324, 0.1414, 0.3136], ["O", "3a", 0.5458, 0.3987, 0.6716]], "relaxed_in": "r²SCAN", "starting_structure": "a calculated one from the Materials Project"}, "ground_state": {"method": "r²SCAN", "program": "dft", "energy_above_hull_meV_per_atom": 0, "magnetic_order": "none"}, "notes_on_the_results": {"notes": ["By Löwdin's projections, B's p orbital along the axis of Vzz holds 0.57 electrons, and the two across it 0.60 each on average. These counts move charge from anions to cations, so they compare only between sites with like neighbours, and to about 0.03 electron. In our tests an imbalance of under 0.2 electron followed the gradient poorly.", "Where the asymmetry is near 1, Vzz's sign and axis say little."]}, "run_times": {"this_property": ["r²SCAN single point with electric field gradients (24 atoms, 150 k-points): 11 s on 16 vCPUs (AMD EPYC).", "r²SCAN single point (24 atoms, 150 k-points): 13 s on 16 vCPUs (AMD EPYC).", "Together these used 6.4 vCPU-minutes."]}}